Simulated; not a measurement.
{"formula": "ZnGa2Se4", "space_group": "I-4", "property": "relaxed structure and ground state", "method": {"name": "HSEsol", "program": "dft", "in_general": "The crystal is relaxed with density functional theory in a plane-wave PAW code, using HSEsol, a hybrid of PBEsol with a quarter of exact exchange at short range, with spin. DFT starts from a learned potential's guess (PET-MAD or PET-OMat) where that lies near the starting structure, and from the starting structure too where the guess goes far. A few collinear magnetic orders are tried wherever a moment survives, and the relaxation keeps the starting symmetry unless such an order lowers it. All this is at 0 K, for perfectly ordered crystals, without zero-point energy, spin–orbit coupling, a Hubbard U or long-range dispersion forces. Here r²SCAN relaxes each crystal first and searches its magnetic orders. HSEsol then relaxes it again on a coarser k-mesh, and its energy is corrected to the usual mesh by the change that r²SCAN shows between the two. In HSE06, where we tested it, that leaves an error of about 2 meV per atom in an insulator, and up to 20 in a metal. Where both functionals give a crystal no moments and a gap of over 0.15 eV, and r²SCAN shows that the coarser mesh displaces its structure, that is corrected in the same way.", "caveats": ["HSEsol keeps HSE06's screening length, which HSE06's authors chose partly by its agreement with 13 solids' measured band gaps, and this crystal may have been among them."]}, "values": {"volume_Å3_per_atom": 23.49, "density_g_per_cm3": 5.26, "formation_energy_eV_per_atom": -0.774, "band_gap_eV": 2.51, "least_direct_gap_eV": 2.51, "magnetic_order": "none"}, "structure": {"cell": {"a": 5.512, "c": 10.822}, "sites": [["Zn", "2a", 0, 0, 0], ["Ga", "2b", 0, 0, 0.5], ["Ga", "2c", 0, 0.5, 0.25], ["Se", "8g", 0.2339, 0.2588, 0.6333]], "relaxed_in": "HSEsol", "starting_structure": "a calculated one from the Materials Project", "before_relaxation": {"space_group": "I-4", "cell": {"a": 5.561, "c": 10.953}, "sites": [["Zn", "2a", 0, 0, 0], ["Ga", "2b", 0, 0, 0.5], ["Ga", "2c", 0, 0.5, 0.25], ["Se", "8g", 0.2357, 0.2572, 0.6322]]}}, "notes_on_the_results": {"notes": ["Relaxed ZnGa₂Se₄: space group I-4, 7 atoms in the primitive cell, 23.49 Å³ per atom, 5.26 g/cm³", "Neighbours: Zn has 4 Se at 2.45 Å [ZnSe₄ tetrahedron]. Ga1 has 4 Se at 2.40 Å [GaSe₄ tetrahedron]. Ga2 has 4 Se at 2.40 Å [GaSe₄ tetrahedron, angles 106 to 117°]. Se has 2 Ga at 2.40 Å and 1 Zn at 2.45 Å. The shortest Zn–Ga distance is 3.86 Å and Ga–Ga 3.86 Å.", "Formation energy: −0.774 eV per atom, from hcp Zn (space group P6_3/mmc), α-Ga (space group Cmce) and trigonal Se (space group P3_121).", "Magnetism: no moments.", "r²SCAN had relaxed the crystal to 24.21 Å³ per atom.", "Band gap (HSEsol): 2.51 eV, direct, at Γ. On this structure r²SCAN's gap is 2.15 eV, and direct."]}, "run_times": {"this_calculation": ["r²SCAN single point, 4 runs (7 atoms): from 3 s (32 k-points) to 12 s (245 k-points) on 4 vCPUs (AMD EPYC), summing to 34 s.", "r²SCAN relaxation (7 atoms, 4×4×4 k-mesh, 4 steps): 11 s on 4 vCPUs (AMD EPYC).", "HSEsol relaxation (7 atoms, 32 k-points, 5 steps): 92 s on 16 vCPUs (Intel Xeon).", "r²SCAN single point with band energies, 2 runs (7 atoms, 4×4×4 k-mesh): 6 s (bands at 13 k-points) and 9 s (bands at 80 k-points) on 4 vCPUs.", "HSEsol single point with band energies (7 atoms, 4×4×4 k-mesh, bands at 1 k-point): 21 s on 16 vCPUs (AMD EPYC).", "Together these used 34 vCPU-minutes."]}}